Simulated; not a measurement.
{"formula": "Cs2PdPt3O6", "space_group": "R-3m", "property": "relaxed structure and formation energy", "method": {"name": "r²SCAN", "program": "dft", "known_error": "On oxides and halides in our tests, it missed measured formation enthalpies by 0.07 eV per atom and volumes by 1% on average. Its competing phases and elements may have used any of our builds. Put on one zero, their energies agreed within 0.13 meV per atom in nine of ten, but about one magnetic run in fifty ended in another state."}, "notes": ["A learned potential took the relaxation's first steps, and DFT finished it. No distortion of lower symmetry was looked for, except any that an order of spins or orbitals brings, so the crystal may be unstable against one.", "The values with spin–orbit coupling rest on a further run, with no atom moved. All the others leave it out.", "The hull is built from a list of measured and predicted phases of these elements, in the same method. Most of those were relaxed by a learned potential and then loosely by DFT, which in a few left the potential's cell as it was.", "In our tests the cohesive energies of 22 transition metals missed by 0.4 eV per atom on average, and a compound carries its elements' errors in proportion.", "The formation energy is relative to bcc Cs, fcc Pd (ferromagnetic in r²SCAN, unlike the real metal; the moments lower that metal by about 10 meV per Pd atom), fcc Pt and O₂ molecules.", "Our list of phases has no other structure of this formula, so none was compared.", "With spin–orbit coupling a gap in r²SCAN is usually too narrow, so it needn't be nearer the real one than the gap without."], "caution": "Some of these results are doubtful; see the notes after them.", "structure": {"cell": {"a": 6.264, "c": 19.402}, "sites": [["Cs", "6c", 0, 0, 0.1791], ["Pd", "3a", 0, 0, 0], ["Pt", "9e", 0.5, 0, 0], ["O", "18h", 0.1652, 0.8348, 0.6174]], "relaxed_in": "r²SCAN", "before_relaxation": {"source": "a calculated one, made by putting other elements into a structure from the Materials Project or the Crystallography Open Database and relaxing it with the learned potential PET-OMat", "space_group": "R-3m", "cell": {"a": 6.368, "c": 19.499}, "sites": [["Cs", "6c", 0, 0, 0.1788], ["Pd", "3a", 0, 0, 0], ["Pt", "9e", 0.5, 0, 0], ["O", "18h", 0.1626, 0.8374, 0.6184]]}}, "values": {"formation_energy_eV_per_atom": -0.831, "energy_above_hull_meV_per_atom": 66, "cohesive_energy_eV_per_atom": 4.13, "band_gap_eV": 0.31, "gap_is_direct": false, "least_direct_gap_eV": 0.6, "density_g_per_cm3": 7.96, "volume_Å3_per_atom": 18.31, "magnetic_order": "none", "formation_energy_with_spin_orbit_eV_per_atom": -0.828, "band_gap_with_spin_orbit_eV": 0.07, "least_direct_gap_with_spin_orbit_eV": 0.53, "dimensions_of_bonding": 3, "is_polar": false, "nearest_neighbours_Å": {"Pt–O": 2.04, "Pd–O": 2.06, "Cs–O": 3.11}, "neighbours": {"Cs": "9 O (3 at 3.11 and 6 at 3.74 Å), 1 Pd at 3.48 Å, 3 Pt at 3.50 Å and 3 Cs at 3.65 Å [3 more O at 4.33 Å]", "Pd": "6 O at 2.06 Å [PdO₆ octahedron, angles 80 to 100°]", "Pt": "4 O at 2.04 Å [PtO₄ square, angles 81 to 99°]", "O": "2 Pt at 2.04 Å, 1 Pd at 2.06 Å and 3 Cs (1 at 3.11 and 2 at 3.74 Å)"}, "shortest_distances_of_other_pairs_Å": {"Pd–Pt": 3.13, "Pt–Pt": 3.13}, "lowest_mixture_of_other_formulas": [{"formula": "Cs4Pt3O6", "space_group": "C2/m", "share_of_atoms": 0.542, "formation_energy_eV_per_atom": -1.165, "structure_is_by_analogy": true}, {"formula": "Pt3O4", "space_group": "Pm-3n", "share_of_atoms": 0.292, "formation_energy_eV_per_atom": -0.575, "structure_is_from": "the Materials Project"}, {"formula": "PdO", "space_group": "P4_2/mmc", "share_of_atoms": 0.167, "formation_energy_eV_per_atom": -0.586, "structure_is_from": "the Materials Project"}], "energy_above_that_mixture_meV_per_atom": 66}, "notes_on_the_results": {"notes": ["With a gap as narrow as this crystal's, r²SCAN can put the wrong valley lowest, as it does in Ge.", "Through its 6 O, Pd shares edges with 6 Pt. Through its 4 O, Pt shares edges with 2 Pd, and corners with 4 Pt (Pt–O–Pt 100°). That count leaves out Cs.", "No lower state came from starting with parallel or opposed spins.", "The band gap is indirect, from Γ to the zone-boundary point k = (0, 0.5, 1). The least direct gap lies at the zone-boundary point k = (0, 0.5, 1). Here k is in the reciprocal axes of the conventional cell.", "In r²SCAN, a gap as narrow as this crystal's is often half the real one, or less."]}, "run_times": {"relaxation_and_ground_state": ["The learned potential PET-MAD, first guess at the structure, which DFT may not use (12 atoms): 9 s on 4 vCPUs (Intel Xeon).", "r²SCAN single point, 8 runs: from 8 s (12 atoms, 4×4×4 k-mesh, light settings) to 25 s (24 atoms, 32 k-points, spin-polarised, light settings) on 4 vCPUs (Intel Xeon), summing to 1.7 min.", "r²SCAN single point, 2 runs (24 atoms, 32 k-points, spin-polarised, light settings): 18 to 19 s each on 16 vCPUs (Intel Xeon).", "r²SCAN relaxation (12 atoms, 108 k-points, 5 steps): 16 s on 4 vCPUs (Intel Xeon).", "r²SCAN single point with band energies (12 atoms, 100 k-points, bands at 91 k-points): 11 s on 16 vCPUs (Intel Xeon).", "r²SCAN single point with band energies (12 atoms, 100 k-points, bands at 50 k-points): 17 s on 4 vCPUs (Intel Xeon).", "r²SCAN+SOC single point with band energies, 2 runs (12 atoms, 4×4×4 k-mesh): 14 s (bands at 10 k-points) and 14 s (with a search for the band edges over many further k-points) on 16 vCPUs (Intel Xeon).", "Together these used 30 vCPU-minutes."]}}